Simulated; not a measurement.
{"formula": "Ir6ZnGa5", "space_group": "Immm", "property": "optical response and colour of a metal", "method": {"name": "r²SCAN", "program": "our DFT code", "known_error": "In our tests on 21 metals, its reflectance near 633 nm missed the measured one by 4 percentage points in the median, but by 19 to 28 in copper, TiN and AuAl₂, and in an earlier test by 38 in VN."}, "notes": ["The spectrum is that of independent particles, without local fields or spin–orbit coupling. The free electrons' damping isn't calculated, but taken as 0.1 eV. The transitions between bands are smeared by 0.1 eV, and their lifetimes, which would smooth peaks and dips, are left out.", "A reflectance is a flat surface's at normal incidence, and the colour is that of its mirror reflection in daylight. They and ε are means over polarisations. The film is free-standing and has that mean ε, and the sunlight is AM1.5G. The sphere is far smaller than the wavelength, and a value for a range is a mean over photon energy.", "The lowest plasmon is taken as the first energy at which ε₁ rises through zero with an ε₂ under 2, or under 5 if that zero is sharp. The strongest peak of energy loss can lie far higher. Over 8 eV ε₁ often grazes zero, so the plasmon can be many eV wide, and another zero could have counted. Its energy hasn't been tested against measurement."], "values": {"unscreened_plasma_energy_of_free_electrons_eV": 5.14, "polarisation_of_plasmon_and_onset": "none, as they are those of the mean ε", "lowest_plasmon_eV": 19.88, "interband_onset_eV": null, "reflectance_percent": {"450 nm": 46, "550 nm": 46, "633 nm": 48, "650 nm": 49}, "permittivity_at_633_nm": {"ε1": 3.3, "ε2": 17}, "interband_ε2": {"0.5 eV": 12, "0.75 eV": 16, "1 eV": 23, "1.25 eV": 23, "1.5 eV": 20, "2 eV": 17, "3 eV": 13, "5 eV": 6.8}, "colour_CIELAB": {"L*": 74, "a*": 1, "b*": 1, "C*": 2}, "sunlight_absorbed_by_an_opaque_piece_percent": 47, "daylight_through_a_10_nm_film_percent": 28, "width_of_hyperbolic_range_eV": 0.0, "absorption_of_a_small_sphere_in_water_um2_per_um3": {"400 to 700 nm": 14, "700 to 1350 nm": 6.1}, "mean_interband_ε2_from_800_to_2500_nm": 20}, "structure": {"cell": {"a": 4.266, "b": 6.04, "c": 12.801}, "sites": [["Ir", "4g", 0, 0.2543, 0], ["Ir", "8l", 0, 0.248, 0.3316], ["Zn", "2b", 0, 0.5, 0.5], ["Ga", "2c", 0.5, 0.5, 0], ["Ga", "4i", 0, 0, 0.1632], ["Ga", "4j", 0.5, 0, 0.3329]], "relaxed_in": "r²SCAN", "starting_structure": "a calculated one from the Alexandria database"}, "ground_state": {"method": "r²SCAN", "program": "our DFT code", "energy_above_hull_meV_per_atom": 0, "magnetic_order": "none"}, "repeats": [{"of": "a metal's optical spectrum", "report": ["Where the record gives no value, any figure that this repeat has for it isn't a value either.", "Optical spectrum by independent particles, in VASP with r²SCAN, on the structure that r²SCAN relaxed in our DFT code, without local fields or spin–orbit coupling. It takes from our DFT code what the highest bands add to ε₁. The free electrons' damping isn't calculated, but taken as 0.1 eV. VASP smears the transitions by 0.25 eV, against 0.1 in our DFT code, so more of the lowest ones' absorption can show at 0.5 eV. VASP's usual k-meshes left some of the spectrum's values unsettled, so they are all from a denser run.", "The free electrons' plasma energy is 5.09 eV (5.2 along a, 5.2 along b and 4.8 along c). The mean ε₁ first rises through zero at 1.17 eV, but with an ε₂ of 23 that is too damped to count as a plasmon. The lowest zero that is sharp, or has little loss, is the plasmon at 19.85 eV.", "The transitions between bands give a mean ε₂ of 17 at 0.5 eV, 21 at 1 eV, 17 at 2 eV, 13 at 3 eV and 6.8 at 5 eV. Up to 8 eV, it has a peak of 21 at 1.1 eV. It is already over 1 at 0.3 eV, the lowest energy that is looked at, so no onset is given. A clear window, in which it stays under 1 just above the plasmon, is looked for only where the plasmon lies under 5 eV.", "At 633 nm (1.96 eV) the mean ε is 3.1 + 17i, which carries no surface plasmon at this wavelength, so that the quality −ε₁/ε₂ counts as 0, and a flat surface reflects 49%, as a mean over polarisations.", "It reflects 45% at 450 nm, 46% at 550 nm and 49% at 650 nm. In daylight that is a lightness L* of 74, with a* = 1 (red is positive and green negative) and b* = 2 (yellow is positive and blue negative), for a chroma of 2.", "An opaque piece absorbs 47% of sunlight (AM1.5G), and a free film 10 nm thick, with its ε averaged over directions, would pass 28% of daylight.", "A sphere of it in water, far smaller than the wavelength, has a cross-section for absorption, in μm² for each μm³, of 14 from 400 to 700 nm and 6.4 from 700 to 1350 nm, as means over photon energy. Between 0.5 and 5 eV its most prominent peak is at 4.98 eV, where it is 59 and ε is 0.38 + 6.9i. The sphere's plasmon needs ε₁ near −3.5 and a small ε₂.", "From 800 to 2500 nm the transitions between bands give a mean ε₂ of 19. Within that range their ε₂ is 17 at 0.5 eV, 16 at 0.75 eV, 21 at 1 eV, 21 at 1.25 eV and 20 at 1.5 eV.", "From 1.10 eV to 1.24 eV, ε₁ is negative for one polarisation and positive for another. But to count as hyperbolic it has to be larger in size than ε₂ in both, and no such range is 0.05 eV wide. Within that stretch it comes nearest at 1.19 eV, where ε is 0.95 + 23i along a, −1.0 + 22i along b and 0.83 + 23i along c.", "These values are from the mean of the spectra on several k-meshes, whose plasma energies are 4.9, 5.0 and 5.3 eV. The scatter of the plasma energy between VASP's k-meshes moves the following too much for them to count, so they are set aside: least plasma energy over polarisations, 4.84 eV."]}], "notes_on_the_results": {"notes": ["The free electrons' plasma energy is 5.14 eV (5.2 along a, 5.1 along b and 5.1 along c). The mean ε₁ first rises through zero at 0.96 eV, but with an ε₂ of 24 that is too damped to count as a plasmon. The lowest zero that is sharp, or has little loss, is the plasmon at 19.88 eV.", "Up to 8 eV, the mean ε₂ of the transitions between bands has local peaks of 25 at 1.1 eV and 15 at 3.8 eV. It is already over 1 at 0.3 eV, the lowest energy that is looked at, so no onset is given. A clear window, in which it stays under 1 just above the plasmon, is looked for only where the plasmon lies under 5 eV.", "The absorption of a small sphere of it in water has no strong, clear peak between 0.5 and 5 eV, but rises to 59 μm² per μm³ by 5 eV. The sphere's plasmon needs ε₁ near −3.5 and a small ε₂.", "From 1.22 eV to 1.28 eV, ε₁ is negative for one polarisation and positive for another. But to count as hyperbolic it has to be larger in size than ε₂ in both, and no such range is 0.05 eV wide. Within that stretch it comes nearest at 1.24 eV, where ε is 0.29 + 24i along a, −0.17 + 25i along b and 0.21 + 24i along c.", "The remaining notes are on the crystal's structure and ground state.", "Spin–orbit coupling takes the ground state's density of states at the Fermi level from 0.15 to 0.12 per eV per atom."]}, "run_times": {"this_property": ["Our DFT code, r²SCAN single point with independent-particle optics (12 atoms, 360 k-points, 180-point k-mesh for the optics, 172 bands, k·p interpolation between the k-points): 3.7 min on 4 vCPUs (AMD EPYC)."]}}